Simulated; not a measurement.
{"formula": "ScCuSi", "space_group": "P-62m", "property": "surface energy and work function", "of": {"face": "(1 0 -1 0)", "termination": "Sc, with Si at 0.54 Å beneath it as cut"}, "method": {"name": "r²SCAN on a slab", "program": "dft", "known_error": "In our r²SCAN tests, work functions were 0.2 eV too low on average and up to 0.7 (37 faces of 16 crystals), and five elements' mean surface energies within 21% of measurement; compounds' are untested."}, "notes": ["The surface stress is rough: in our test on one face of a metal, it went from 0.8 to 1.9 N/m with the mesh and the thickness.", "The cut breaks 15.9 Sc–Cu (2.87 Å), 15.9 Sc–Sc (3.28 Å), 15.9 Sc–Si (2.73 Å) and 8.0 Cu–Si (2.47 Å) bonds per nm², for the two new faces together.", "The slab is bare and stoichiometric. A learned potential (PET-OMat) chose its cut and starting positions, from which r²SCAN relaxed it. A reconstruction may have been missed, and no other thickness was tried."], "structure": {"cell": {"a": 6.382, "c": 3.935}, "sites": [["Sc", "3f", 0.431, 0, 0], ["Cu", "3g", 0.758, 0, 0.5], ["Si", "1a", 0, 0, 0], ["Si", "2d", "1/3", "2/3", 0.5]], "relaxed_in": "r²SCAN", "starting_structure": "a calculated one from the Materials Project", "slab": {"atoms": 27, "thickness_A": 16.6, "surface_cell": {"a": 3.94, "b": 6.38, "gamma": 90.0}}}, "values": {"surface_energy_J_per_m2": 1.93, "work_function_eV": 3.12, "tensile_surface_stress_averaged_over_directions_N_per_m": 1.6, "outer_atoms_move_out_from_slab_middle_A": {"Sc": -0.1}}, "ground_state": {"method": "r²SCAN", "program": "dft", "energy_above_hull_meV_per_atom": 0, "magnetic_order": "none"}, "notes_on_the_results": {"notes": ["Another cut of this face gives 1.9 J/m², as the mean of its two sides.", "Another cut of this face gives 1.89 J/m², as the mean of its two sides."]}, "run_times": {"this_property": ["The learned potential PET-OMat, first guess at the structure, which DFT may not use (9 atoms): 11 s on 4 vCPUs (AMD EPYC).", "The learned potential PET-OMat, screening and relaxations of candidate slabs, 3 runs (at most 112 atoms): from 29 s (1 face) to 3.5 min (11 faces) on 16 vCPUs (AMD EPYC), summing to 5.3 min.", "r²SCAN relaxation in a fixed cell, 5 runs (cell with vacuum): from 29 s (27 atoms, 36 k-points, 5 steps) to 1.9 min (54 atoms, 30 k-points, 5 steps) on 16 vCPUs (AMD EPYC), summing to 6.0 min.", "r²SCAN single point, 6 runs: from 27 s (27 atoms, 81 k-points, cell with vacuum) to 1.9 min (54 atoms, 63 k-points, cell with vacuum) on 16 vCPUs (AMD EPYC), summing to 7.2 min.", "r²SCAN single point, 3 runs (9 atoms): from 26 s (1,377 k-points) to 2.1 min (1,728 k-points) on 4 vCPUs (AMD EPYC), summing to 4.1 min.", "Together these used 5.2 vCPU-hours.", "These runs were for 5 cuts of its faces together."]}}